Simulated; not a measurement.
{"formula": "SrMnC", "space_group": "P4/nmm", "property": "orbital make-up of the electronic states", "method": {"name": "r²SCAN+rVV10, with Löwdin's projections of the states", "program": "our DFT code", "known_error": "In our tests on 61 crystals, our DFT code and VASP agreed within 0.05 eV on a centre and 1 point on a share nine times in ten, but another choice of orbitals often changes a share by 10 to 60% of itself, and typically moves a centre by 0.1 eV, or by 0.3 for an early metal's d and 0.7 for a metal's p."}, "notes": ["Our DFT code projects the states on free atoms' orbitals, made orthogonal by Löwdin's method, and our own script averages over energy, so counts and shares are approximate.", "A shell's centre is the mean energy of the middle 80% of its filled states, over all its element's atoms, and its marks are the means around their 10% and 90% points. Its count includes its share of the bonds, so a formally empty shell has one too.", "Energies are from the Fermi level, and states are counted down to −12 eV, or −17 for C 2p. A shell may have gaps between its marks, so its centre is a mean and needn't be a level. Weight in a distant band can pull a mark far out, and the centre too.", "Densities of states are of both spins, and are converged to about 5%, except beside narrow peaks and in dips. Those at the Fermi level are averaged over about 0.1 eV, so beside a steep edge they take in its tail.", "The rest of the states lies in shells that aren't named, such as most elements' outer s, or in no orbital, as between the atoms. Most metals' empty p shells aren't projected on, so their neighbours' counts and shares take in part of that weight.", "The empty d shell of Sr is projected on for the shares, and not for the counts.", "The d shell of Sr is wide enough to take in part of the neighbours' states, so its weight at the Fermi level can be too high.", "The remaining notes are on the crystal's structure and ground state.", "r²SCAN+rVV10 can give a metal moments that are too large, or that the real one lacks, and can choose the wrong order."], "structure": {"origin_choice": 2, "cell": {"a": 3.482, "c": 9.015}, "sites": [["Sr", "2c", 0.25, 0.25, 0.2975], ["Mn", "2a", 0.75, 0.25, 0], ["C", "2c", 0.25, 0.25, 0.8884]], "relaxed_in": "r²SCAN+rVV10", "starting_structure": "a calculated one from the Alexandria database"}, "values": {"filled_shells": {"Mn 3d": {"electrons_per_atom": 5.8, "centre_eV": -2.93, "lower_mark_eV": -5.8, "upper_mark_eV": -0.9}, "C 2p": {"electrons_per_atom": 3.6, "centre_eV": -4.02, "lower_mark_eV": -5.6, "upper_mark_eV": -2.0}}, "states_at_the_fermi_level_per_eV_per_atom": 0.24, "mean_states_per_eV_per_atom_in_ranges_from_the_fermi_level": {"−1.5 to 0 eV": 0.55, "−0.3 to 0 eV": 0.3, "0 to 0.3 eV": 0.33, "0 to 1.5 eV": 0.73}, "shares_at_the_fermi_level_percent": {"Mn 3d": 54, "Sr 4d": 29, "C 2p": 10, "the rest": 7}, "states_at_the_fermi_level_per_eV_per_atom_of_its_element": {"Sr 4d": 0.21, "Mn 3d": 0.39, "C 2p": 0.068}}, "ground_state": {"method": "r²SCAN+rVV10", "program": "our DFT code", "energy_above_hull_meV_per_atom": 47, "magnetic_order": "antiferromagnetic"}, "notes_on_the_results": {"notes": ["Within 1.5 eV of the Fermi level the density of states, per eV and atom and averaged over about 0.1 eV, is highest (1.10) at +1.15 eV. Within 1.5 eV of the Fermi level it is lowest (0.23) at −0.05 eV."]}, "run_times": {"this_property": ["Our DFT code, r²SCAN+rVV10 single point with density of states, 2 runs (12 atoms, 300 k-points, 1,444-point k-mesh for the density of states, spin-polarised): 17 to 29 s each on 16 vCPUs (AMD EPYC).", "Of these, the runs added for the analysis of the shells (methods run: r²SCAN+rVV10) used 7.7 vCPU-minutes.", "Of these, the runs added for the analysis of the Fermi level (methods run: r²SCAN+rVV10) used 4.5 vCPU-minutes.", "A calculation may also rest on runs that weren't added for it."]}}